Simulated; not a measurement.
{"formula": "Rb2Li4BiSb", "space_group": "Pmm2", "property": "spin–orbit splittings at the band edges", "method": {"name": "r²SCAN with spin–orbit coupling", "program": "dft", "known_error": "In our tests on 11 semiconductors with no atom heavier than tellurium, r²SCAN's split-off energies were typically 5% under the measured ones (in Carrier and Wei, arXiv:cond-mat/0403409), while its gaps are usually too narrow, and its spin splittings have had only one test against measurement (Sakano et al., arXiv:1205.3005)."}, "notes": ["The bands, and so the gap, were made self-consistent with spin–orbit coupling, with no atom moved.", "The remaining notes are on the crystal's structure and ground state.", "Without spin–orbit coupling, the gap in r²SCAN+rVV10 of a compound of Pb, Bi or Po can be far wider than the real one, as it is in PbTe and Bi₂Te₃.", "With spin–orbit coupling a gap in r²SCAN+rVV10 is usually too narrow, so it needn't be nearer the real one than the gap without."], "values": {"r²SCAN_gap_without_the_coupling_eV": 0.98, "r²SCAN_gap_with_the_coupling_eV": 0.8, "valence_top_at": "Γ", "conduction_bottom_at": "Γ", "valence_spin_splitting_meV": 0, "valence_spin_splitting_coefficient_α_eV_Å": "under 0.05", "conduction_spin_splitting_meV": 0, "conduction_spin_splitting_coefficient_α_eV_Å": 0.14}, "structure": {"cell": {"a": 4.821, "b": 7.353, "c": 6.734}, "sites": [["Rb", "1a", 0, 0, 0], ["Rb", "1d", 0.5, 0.5, 0.2155], ["Li", "2g", 0, 0.1893, 0.5109], ["Li", "2h", 0.5, 0.3047, 0.6962], ["Bi", "1b", 0, 0.5, 0.7677], ["Sb", "1c", 0.5, 0, 0.4484]], "relaxed_in": "r²SCAN+rVV10", "starting_structure": "a calculated one from the Open Quantum Materials Database"}, "ground_state": {"method": "r²SCAN+rVV10", "program": "dft", "energy_above_hull_meV_per_atom": 1, "magnetic_order": "none"}, "notes_on_the_results": {"notes": ["Without the coupling, neither edge is a threefold level that lies clear of the other bands, so no split-off energy is given.", "Spins at the valence edge: the band's two branches lie within 1 meV of each other. Near Γ they have no splitting that is linear in k, or one with a coefficient under 0.05 eV Å. The fit gives about 0.032, which is too small to be resolved here.", "Spins at the conduction edge: the band's two branches lie within 1 meV of each other. Near Γ they part by 2αk, with a linear coefficient α of 0.14 eV Å along [1 0 0] and next to nothing across it. The spins keep mostly to one axis, along [0 1 0]. Their component along it makes up 92% of their squared length, with each direction of k weighted by its splitting squared. Rashba's pattern makes up 76% of the spins' squared length, with the same weights."]}, "run_times": {"this_property": ["r²SCAN single point, 2 runs (8 atoms): 9 s (54 k-points) and 12 s (160 k-points) on 4 vCPUs (Intel Xeon).", "r²SCAN single point with band energies (8 atoms, 120 k-points, bands at 116 k-points): 5 s on 16 vCPUs (AMD EPYC).", "r²SCAN single point with band energies (8 atoms, 120 k-points, bands at 4 k-points): 14 s on 4 vCPUs (Intel Xeon).", "r²SCAN+SOC single point with band energies (8 atoms, 72 k-points, with a search for the band edges over many further k-points): 37 s on 16 vCPUs (Intel Xeon).", "Together these used 14 vCPU-minutes."]}}